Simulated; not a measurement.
{"formula": "MnAlBr5", "space_group": "C2/c", "property": "magnetic ground state among collinear orders", "method": {"name": "r²SCAN+U+rVV10 (U = 1.7 eV on Mn)", "program": "dft", "known_error": "On oxides and halides with a U in our tests, it told rightly whether a magnet has a net moment or is an antiferromagnet in 158 of 184, missed measured ordered moments by 0.3 μB on average, and gave an order to 10 of 11 that really have none. Its competing phases and elements may have used any of our builds. Put on one zero, their energies agreed within 0.13 meV per atom in nine of ten, but about one magnetic run in fifty ended in another state."}, "notes": ["The moments are spins alone, and a site's is that within a sphere whose radius is about 0.4 of its atom's shortest bond.", "In our tests on five chlorides and bromides, the gap in r²SCAN with a U was up to 1.5 eV too narrow."], "caution": "Some of these results are doubtful; see the notes after them.", "values": {"magnetic_order": "antiferromagnetic", "kind_of_order_is_decided_in_this_method": true, "net_moment_μB_per_formula_unit": 0.0, "site_moments_μB": {"Mn": [4.51, -4.51]}, "list_of_orders": [{"order": "the ground state's order (spins opposed in all of the Mn–Mn pairs at 4.94 Å, none at 7.07 Å and all at 7.10 Å)", "energy_meV_per_magnetic_atom": -10.5}, {"order": "spins opposed in all of the Mn–Mn pairs at 4.94 Å, all at 7.07 Å and none at 7.10 Å", "energy_meV_per_magnetic_atom": -10.5}, {"order": "spins opposed in half of the Mn–Mn pairs at 4.94 Å, all at 7.07 Å and half at 7.10 Å", "energy_meV_per_magnetic_atom": -5.9}, {"order": "spins opposed in half of the Mn–Mn pairs at 4.94 Å, none at 7.07 Å and half at 7.10 Å", "energy_meV_per_magnetic_atom": -5.6}, {"order": "parallel spins", "energy_meV_per_magnetic_atom": 0}]}, "structure": {"cell": {"a": 10.175, "b": 9.811, "c": 9.873, "beta": 118.48}, "sites": [["Mn", "4a", 0, 0, 0], ["Al", "4e", 0, 0.4, 0.25], ["Br", "4e", 0, 0.9204, 0.25], ["Br", "8f", 0.0264, 0.2764, 0.4603], ["Br", "8f", 0.1991, 0.4486, 0.8402]], "relaxed_in": "r²SCAN+U+rVV10 (U = 1.7 eV on Mn)", "starting_structure": "a calculated one from the Alexandria database"}, "ground_state": {"method": "r²SCAN+U+rVV10", "program": "dft", "energy_above_hull_meV_per_atom": 68}, "notes_on_the_results": {"notes": ["By their coarse meshes of k-points, the list's energies can be several meV off.", "Spins are opposed in all of the Mn–Mn pairs at 4.94 Å and in none at 7.07 Å. The spins form alternating (001) layers, 4.3 Å apart. The pairs that Br bridges at over 140° are Mn–Br–Mn at 4.94 Å (145°), all opposed.", "This is the lowest state found from six collinear starts. The list's distances and energies, per Mn, are from rougher runs with fewer k-points, on the structure relaxed from parallel spins. With the full k-points, and relaxed only where that promised a gain, this state lies 10.4 meV per Mn below parallel spins. Relaxing this order promised next to no gain, so its structure is the one to which the parallel start relaxed. The list leaves out further states, from −0.9 up."]}}